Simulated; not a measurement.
{"formula": "YRh2Si2", "space_group": "I4/mmm", "property": "electron–phonon coupling and superconductivity", "method": {"name": "Harmonic phonons and their coupling to the electrons by linear response in r²SCAN, without spin–orbit coupling, and then the isotropic Eliashberg equations, with an assumed μ* of 0.13, the conventional value (arXiv:cond-mat/9604124), which we take at the phonons' root mean square energy", "program": "dft", "known_error": "In our tests on 39 superconductors it gave 0.3 to 5.5 times the measured transition temperature, and typically 1.3 times, on 20 its λ was typically 1.5 times the value inferred from experiment, and a few metals that hardly superconduct, or don't, got transitions of up to 12 K."}, "notes": ["The mesh of phonons stands for a supercell 11 Å wide. The electrons' smearing of 0.4 eV, with which the phonons were calculated, can hide a weak charge-density wave. For the sums over the Fermi surface, the phonons and their coupling were interpolated onto a much denser mesh.", "The anisotropic transition temperature is from equations that let the gap vary over the Fermi surface, and follow the density of states away from the Fermi level.", "A transition temperature of zero means that none was found down to 0.1 K."], "caution": "Some of these results are doubtful; see the notes after them.", "values": {"electron_phonon_coupling_lambda": 0.34, "lambda_by_the_element_that_moves": {"Y": 0.08, "Rh": 0.14, "Si": 0.13}, "three_lowest_branches_share_of_lambda_percent": 25, "most_strongly_coupled_share_of_the_zone_that_gives_half_of_lambda_percent": 34, "superconducting_temperature_K": 0.0, "superconducting_temperature_at_other_mu_star_K": {"0.10": 0.35, "0.16": 0}, "superconducting_temperature_anisotropic_K": 0.12, "sommerfeld_coefficient_with_phonon_enhancement_mJ_per_K2_per_mol_of_formula_units": 7.3, "states_of_both_spins_at_fermi_level_per_eV_per_atom": 0.46, "plasma_energy_eV": 4.3, "root_mean_square_fermi_speed_1e6_m_per_s": 0.5, "coupling_weighted_logarithmic_mean_phonon_energy_meV": 24, "coupling_weighted_root_mean_square_phonon_energy_meV": 31, "lambda_times_mean_square_phonon_energy_meV2": 320, "phonon_energy_below_which_half_of_lambda_lies_meV": 21, "highest_phonon_energy_meV": 61}, "structure": {"cell": {"a": 4.039, "c": 9.961}, "sites": [["Y", "2a", 0, 0, 0], ["Rh", "4d", 0, 0.5, 0.25], ["Si", "4e", 0, 0, 0.3774]], "relaxed_in": "r²SCAN", "starting_structure": "a calculated one from the Materials Project"}, "ground_state": {"method": "r²SCAN", "program": "dft", "energy_above_hull_meV_per_atom": 0, "magnetic_order": "none"}, "notes_on_the_results": {"notes": ["The density of states is averaged over much less than 0.1 eV, and a mean over that range differs from it.", "With an eighth of the points on the mesh for the Fermi surface, λ comes out 4% lower. The full mesh's density of states is within 3% of the converged one. The phonons' own mesh wasn't refined. At q = (0.5, 0, 0.5) in the reciprocal axes of the cell that is given, where a distortion would double the primitive cell, the phonons are merely interpolated, so an instability there could be missed."]}, "run_times": {"this_property": ["r²SCAN single point, 2 runs (5 atoms): 5 s (128 k-points) and 8 s (1,125 k-points) on 4 vCPUs (AMD EPYC).", "r²SCAN relaxation (5 atoms, 512 k-points, 4 steps): 9 s on 4 vCPUs (AMD EPYC).", "r²SCAN DFPT electron–phonon coupling with its ground state, Boltzmann resistivity and Eliashberg equations (5 atoms, 432 k-points, 16-point q-mesh, 8,192-point fine k- and q-mesh): 38 min on 16 vCPUs (AMD EPYC).", "Together these used 10 vCPU-hours."]}}